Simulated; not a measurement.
{"formula": "LiEuP4O12", "space_group": "C2/c", "property": "phonon spectrum", "method": {"name": "harmonic phonons by finite displacements in r²SCAN", "program": "The DFT code for the forces and phonopy 4.13 for the interpolation, with our own scripts for the force constants and sums", "known_error": "In our tests of r²SCAN on magnetic insulators, mostly with a U, the highest optical frequency at Γ, without any longitudinal shift, was typically 1% from the measured one and at worst 35% (17 crystals), and the entropy, which lacks the spins' part, up to 22% too low (4)."}, "notes": ["The force constants are from frozen waves at 6 distinct wavevectors, on a superlattice that is at least 14 Å across.", "The LO–TO splitting is from Born charges and ε∞ found by perturbation theory with PBEsol+U, on the crystal as relaxed in PBEsol+U, with a U of 8.8 eV on Eu, so the longitudinal modes and the highest frequency are less sure than the rest.", "The optical frequencies at Γ are without the shift of the longitudinal modes.", "The sums over the modes are given whether or not the crystal survives to each temperature, and leave out anharmonicity, thermal expansion and the spins' part.", "An instability between the calculated wavevectors could be missed, as could a weak one to a uniform strain.", "The Debye temperature is that of a Debye spectrum with the same mean frequency, and can lie far from the usual one, which rests on the sound waves.", "The dispersion's lines are in the reciprocal axes of the conventional cell, and run from Γ up to the wave that doubles the primitive cell. A point with * is interpolated, which is least sure for the lowest branches, and can make a real mode imaginary. At ζ = 0 the longitudinal modes have their shift for that direction. Only the lowest and the highest modes are listed, and … stands for the rest.", "Wavevectors q are in the reciprocal axes of the conventional cell.", "The remaining notes are on the crystal's structure and ground state.", "r²SCAN puts Eu's filled 4f levels too high, which narrows the gap of a compound of divalent Eu or closes it, and its volume can be 5% too small. It also binds trivalent Eu too weakly, by about 0.6 eV for each Eu atom beyond its usual error, in our test against measurement.", "Beside the open 4f shell of trivalent Ce, Eu or Yb, the gap in r²SCAN usually opens at the 4f levels, and was 4 to 8 times too narrow in our tests on five oxides.", "r²SCAN can choose the wrong magnetic order, or give one to a crystal that really has none."], "caution": "The crystal's structure or ground state is in some doubt; see the notes after the results.", "structure": {"cell": {"a": 16.35, "b": 7.051, "c": 9.704, "beta": 126.11}, "sites": [["Li", "4e", 0, 0.2027, 0.25], ["Eu", "4e", 0, 0.6989, 0.25], ["P", "8f", 0.1376, 0.0586, 0.1614], ["P", "8f", 0.1478, 0.3414, 0.5958], ["O", "8f", 0.0646, 0.0067, 0.2009], ["O", "8f", 0.0732, 0.4046, 0.4159], ["O", "8f", 0.1138, 0.2226, 0.047], ["O", "8f", 0.1284, 0.3812, 0.7249], ["O", "8f", 0.1591, 0.1173, 0.5842], ["O", "8f", 0.2439, 0.0862, 0.3432]], "relaxed_in": "r²SCAN", "starting_structure": "a calculated one from the Materials Project"}, "values": {"has_imaginary_modes": false, "highest_frequency_cm-1": 1332, "optical_frequencies_at_gamma_cm-1": [61, 73, 79, 83, 96, 107, 112, 114, 116, 121, 122, 142, 145, 145, 158, 158, 158, 167, 169, 177, 179, 193, 195, 197, 204, 217, 218, 250, 271, 276, 279, 303, 305, 310, 317, 320, 326, 332, 332, 343, 356, 358, 381, 383, 388, 391, 396, 399, 401, 413, 430, 432, 432, 450, 451, 455, 465, 472, 473, 494, 503, 505, 515, 518, 526, 537, 560, 568, 574, 589, 589, 594, 594, 678, 692, 717, 724, 748, 765, 794, 805, 916, 917, 999, 1002, 1013, 1036, 1063, 1065, 1071, 1073, 1099, 1100, 1110, 1121, 1153, 1170, 1211, 1212, 1221, 1224, 1225, 1226, 1232, 1311], "highest_longitudinal_frequency_at_gamma_cm-1": 1318, "frequencies_at_zone_boundary_cm-1": {"q = (1, 0, 1/2)": [42, 42, 56, 56, 77, 77, 94, 94, 115, 115, 122, 122, 126, 126, 134, 134, 158, 158, 160, 160, 167, 167, 172, 172, 197, 197, 204, 204, 212, 212, 268, 268, 278, 278, 306, 306, 315, 315, 320, 320, 331, 331, 354, 354, 367, 367, 382, 382, 388, 388, 414, 414, 425, 425, 435, 435, 445, 445, 463, 463, 472, 472, 502, 502, 517, 517, 519, 519, 553, 553, 568, 568, 587, 587, 596, 596, 685, 685, 724, 724, 757, 757, 799, 799, 916, 916, 1004, 1004, 1050, 1050, 1058, 1058, 1071, 1071, 1110, 1110, 1119, 1119, 1155, 1155, 1212, 1212, 1217, 1217, 1233, 1233, 1306, 1306], "q = (0, 0, 1/2)": [45, 45, 65, 65, 81, 81, 92, 92, 96, 96, 111, 111, 116, 116, 138, 138, 146, 146, 159, 159, 169, 169, 182, 182, 190, 190, 205, 205, 215, 215, 264, 264, 276, 276, 312, 312, 315, 315, 329, 329, 334, 334, 348, 348, 365, 365, 386, 386, 397, 397, 408, 408, 428, 428, 433, 433, 442, 442, 461, 461, 473, 473, 503, 503, 513, 513, 526, 526, 543, 543, 574, 574, 587, 587, 598, 598, 684, 684, 722, 722, 762, 762, 799, 799, 915, 915, 1004, 1004, 1046, 1046, 1060, 1060, 1070, 1070, 1102, 1102, 1120, 1120, 1161, 1161, 1213, 1213, 1219, 1219, 1225, 1225, 1312, 1312], "q = (1/2, 1/2, 0)": [56, 58, 73, 80, 82, 88, 97, 105, 109, 110, 115, 120, 122, 124, 128, 133, 138, 152, 153, 164, 168, 171, 182, 187, 189, 190, 193, 206, 210, 212, 267, 270, 270, 279, 301, 304, 313, 314, 319, 323, 331, 334, 350, 350, 351, 364, 387, 393, 395, 402, 404, 410, 422, 425, 428, 431, 436, 436, 463, 468, 474, 485, 489, 503, 523, 528, 532, 536, 555, 558, 568, 573, 587, 596, 601, 603, 694, 694, 704, 706, 770, 776, 788, 789, 951, 954, 958, 974, 1053, 1057, 1075, 1076, 1077, 1079, 1082, 1112, 1135, 1142, 1151, 1153, 1208, 1214, 1220, 1220, 1226, 1227, 1287, 1292], "q = (1, 0, 0)": [57, 61, 68, 72, 82, 93, 96, 100, 101, 105, 111, 122, 122, 129, 130, 134, 137, 139, 147, 162, 162, 168, 182, 188, 191, 193, 199, 205, 209, 213, 269, 271, 275, 282, 304, 308, 312, 320, 325, 326, 339, 342, 343, 355, 361, 374, 378, 386, 400, 407, 408, 411, 422, 426, 430, 436, 439, 446, 462, 465, 469, 471, 493, 506, 506, 514, 518, 527, 550, 566, 568, 569, 584, 589, 590, 606, 681, 690, 722, 723, 749, 768, 789, 805, 914, 916, 1004, 1009, 1021, 1052, 1052, 1068, 1069, 1098, 1111, 1114, 1124, 1146, 1168, 1185, 1204, 1215, 1218, 1220, 1221, 1226, 1230, 1332], "q = (1/2, 1/2, 1/2)": [66, 70, 72, 74, 80, 89, 96, 97, 103, 112, 115, 116, 120, 123, 129, 140, 146, 148, 155, 161, 164, 172, 176, 189, 192, 194, 200, 207, 208, 213, 258, 265, 271, 285, 303, 307, 312, 313, 320, 323, 333, 338, 341, 353, 356, 356, 390, 396, 397, 401, 402, 411, 422, 424, 428, 433, 434, 435, 468, 470, 474, 477, 490, 503, 525, 525, 533, 542, 551, 559, 564, 573, 589, 596, 597, 603, 692, 694, 704, 706, 778, 779, 781, 788, 951, 952, 965, 970, 1052, 1055, 1071, 1076, 1079, 1080, 1083, 1087, 1135, 1143, 1148, 1153, 1211, 1212, 1220, 1220, 1238, 1244, 1277, 1295]}, "dispersion_cm-1": {"(ζ, 0, 0)": {"ζ = 0": [0, 0, 0, 61, 73, 79, 96, 97, 107, 112, 114, 116, 121, 122, 142, 145, 146, "…", 1224, 1226, 1226, 1232, 1311], "ζ = 1/2*": [36, 40, 65, 69, 76, 92, 93, 95, 103, 109, 111, 117, 120, 124, 130, "…", 1221, 1224, 1227, 1230, 1323], "ζ = 1": [57, 61, 68, 72, 82, 93, 96, 100, 101, 105, 111, 122, 122, 129, 130, "…", 1220, 1221, 1226, 1230, 1332]}, "(0, ζ, 0)": {"ζ = 0": [0, 0, 0, 61, 73, 79, 83, 97, 107, 112, 114, 116, 121, 129, 145, 145, 151, "…", 1224, 1225, 1226, 1266, 1313], "ζ = 1/2*": [45, 55, 68, 80, 88, 88, 99, 101, 110, 111, 115, 117, 121, 122, 133, "…", 1222, 1226, 1229, 1281, 1296], "ζ = 1": [57, 61, 68, 72, 82, 93, 96, 100, 101, 105, 111, 122, 122, 129, 130, "…", 1220, 1221, 1226, 1230, 1332]}, "(0, 0, ζ)": {"ζ = 0": [0, 0, 0, 61, 73, 79, 83, 98, 107, 112, 114, 116, 121, 122, 142, 145, 145, "…", 1224, 1226, 1232, 1302, 1311], "ζ = 1/4*": [32, 34, 58, 59, 70, 86, 92, 97, 99, 102, 106, 119, 120, 122, 136, "…", 1221, 1224, 1231, 1306, 1313], "ζ = 1/2": [45, 45, 65, 65, 81, 81, 92, 92, 95, 95, 111, 111, 116, 116, 138, 138, 146, 146, 159, 159, 169, 169, 182, 182, 190, 190, 205, 205, 215, 215, "…", 1161, 1161, 1213, 1213, 1219, 1219, 1225, 1225, 1312, 1312]}}, "density_of_states": {"bin_width_cm-1": 100, "percent_of_modes": [7, 17, 7, 14, 12, 11, 3, 5, 0, 3, 7, 5, 7, 1]}, "mean_frequency_cm-1": 524, "mean_frequency_by_element_cm-1": {"Li": 407, "Eu": 123, "P": 639, "O": 528}, "debye_temperature_of_the_mean_frequency_K": 1005, "widest_gap_cm-1": 108, "branch_groups": [{"branches": 30, "range_cm-1": [0, 223], "kinetic_energy_percent": {"O": 62, "Eu": 19, "P": 18}}, {"branches": 4, "range_cm-1": [250, 288], "kinetic_energy_percent": {"O": 81, "P": 12}}, {"branches": 42, "range_cm-1": [299, 606], "kinetic_energy_percent": {"O": 70, "P": 17, "Li": 13}}, {"branches": 4, "range_cm-1": [678, 728], "kinetic_energy_percent": {"O": 57, "P": 42}}, {"branches": 4, "range_cm-1": [748, 806], "kinetic_energy_percent": {"P": 61, "O": 38}}, {"branches": 16, "range_cm-1": [914, 1185], "kinetic_energy_percent": {"O": 79, "P": 21}}, {"branches": 8, "range_cm-1": [1204, 1332], "kinetic_energy_percent": {"O": 55, "P": 45}}], "zero_point_energy_meV_per_atom": 97.4, "vibrational_free_energy_meV_per_atom": {"50 K": 97, "100 K": 96, "200 K": 88, "298 K": 75, "600 K": 3, "1000 K": -142}, "vibrational_entropy_J_per_K_mol_atoms": {"50 K": 1.2, "100 K": 4.2, "200 K": 10.4, "298 K": 15.9, "600 K": 28.9, "1000 K": 40.4}, "isochoric_heat_capacity_J_per_K_mol_atoms": {"50 K": 2.6, "100 K": 6.3, "200 K": 12.0, "298 K": 15.6, "600 K": 21.1, "1000 K": 23.3}, "isochoric_specific_heat_at_298_K_J_per_g_K": 0.593, "mean_on_site_force_constant_N_per_m": {"Li": 73, "Eu": 188, "P": 1027, "O": 388}, "rms_displacement_along_one_axis_at_298_K_Å": {"Li": 0.115, "Eu": 0.083, "P": 0.081, "O": 0.108}, "rms_displacement_along_one_axis_at_0_K_Å": {"Li": 0.082, "Eu": 0.034, "P": 0.042, "O": 0.061}, "rms_displacement_by_axis_at_298_K_Å": {"Li": {"a": 0.123, "b": 0.102, "c": 0.119}, "Eu": {"a": 0.091, "b": 0.079, "c": 0.083}, "P": {"a": 0.081, "b": 0.082, "c": 0.086}, "O": {"a": 0.111, "b": 0.106, "c": 0.109}}}, "ground_state": {"method": "r²SCAN", "program": "dft", "energy_above_hull_meV_per_atom": 0, "magnetic_order": "ferromagnetic", "kind_of_order_is_decided_in_this_method": false}, "notes_on_the_results": {"notes": ["The zone's boundary is listed only where a wave doubles the cell. The softest mode there has 45% of its kinetic energy on O, 28% on P and 27% on Eu, and moves the atoms mostly along b. O moves furthest.", "The forces are those of its calculated ferromagnetic order at 0 K.", "The remaining notes are on the crystal's structure and ground state.", "Its Eu has a moment of about 6 μB, which marks it as trivalent, or nearly so. The real trivalent ion has no moment in its ground state, since its orbital moment, which is left out here, cancels its spin. r²SCAN also puts its one empty majority-spin 4f level at or just above the Fermi level, which closes any real gap or makes it far too narrow.", "The magnetic order is undecided, since the lowest states are too close to rank with confidence."]}, "run_times": {"this_property": ["r²SCAN single point, 247 runs (spin-polarised): from 66 s (36 atoms, 192 k-points) to 21 min (72 atoms, 96 k-points) on 16 vCPUs, summing to 34 h.", "PBEsol+U single point, 2 runs (36 atoms, 24 k-points, spin-polarised): 22 to 29 s each on 4 vCPUs (AMD EPYC).", "PBEsol+U single point (36 atoms, 96 k-points, spin-polarised): 25 s on 16 vCPUs (AMD EPYC).", "PBEsol+U search for the lowest filling of the orbitals (36 atoms, 8 k-points, spin-polarised, light settings): 2.0 min on 4 vCPUs (AMD EPYC).", "PBEsol+U relaxation (36 atoms, 24 k-points, spin-polarised, 9 steps): 30 s on 16 vCPUs (AMD EPYC).", "PBEsol+U single point with band energies, 2 runs (36 atoms, 96 k-points, spin-polarised): 27 s (bands at 37 k-points) and 38 s (bands at 78 k-points) on 16 vCPUs (AMD EPYC).", "PBEsol+U DFPT permittivity and Born charges with their ground state (36 atoms, 24 k-points, spin-polarised): 7.5 min on 16 vCPUs (AMD EPYC).", "phonopy, phonon spectrum and thermal properties from given force constants (36 atoms): 18 s on 4 vCPUs (AMD EPYC).", "phonopy, phonon density of states from given force constants (36 atoms): 9 s on 4 vCPUs (AMD EPYC).", "phonopy, phonon dispersion from given force constants (36 atoms): 2 s on 4 vCPUs (AMD EPYC).", "Together these used 544 vCPU-hours."]}}